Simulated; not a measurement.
{"formula": "CaMnInBr5", "space_group": "C2/c", "property": "relaxed structure and formation energy", "method": {"name": "r²SCAN+U+rVV10 (U = 1.7 eV on Mn)", "program": "dft", "known_error": "On oxides and halides with a U in our tests, it missed measured formation enthalpies by 0.03 eV per atom and volumes by 2% on average. Its competing phases and elements may have used any of our builds. Put on one zero, their energies agreed within 0.13 meV per atom in nine of ten, but about one magnetic run in fifty ended in another state."}, "notes": ["A learned potential took the relaxation's first steps, and DFT finished it. No distortion of lower symmetry was looked for, except any that an order of spins or orbitals brings, so the crystal may be unstable against one.", "The hull is built from a list of measured and predicted phases of these elements, in the same method. Most of those were relaxed by a learned potential and then loosely by DFT, which in a few left the potential's cell as it was.", "The energies of the metals with a U, and of O₂, F₂ and Cl₂, each have a shift that is fitted to measured formation enthalpies.", "A label such as Br1 counts that element's sites, in the structure's order.", "Our list of phases has no other structure of this formula, so none was compared.", "In our tests on five chlorides and bromides, the gap in r²SCAN with a U was up to 1.5 eV too narrow.", "r²SCAN+U+rVV10 can choose the wrong magnetic order, or give one to a crystal that really has none."], "caution": "Some of these results are doubtful; see the notes after them.", "structure": {"cell": {"a": 9.245, "b": 12.42, "c": 10.101, "beta": 112.07}, "sites": [["Ca", "4a", 0, 0, 0], ["Mn", "4e", 0, 0.321, 0.25], ["In", "4e", 0, 0.6548, 0.25], ["Br", "4e", 0, 0.9044, 0.25], ["Br", "8f", 0.1306, 0.2076, 0.1211], ["Br", "8f", 0.1822, 0.4313, 0.4545]], "relaxed_in": "r²SCAN+U+rVV10 (U = 1.7 eV on Mn)", "before_relaxation": {"source": "a calculated one from the Alexandria database", "space_group": "C2/c", "cell": {"a": 9.546, "b": 12.656, "c": 10.464, "beta": 113.89}, "sites": [["Ca", "4a", 0, 0, 0], ["Mn", "4e", 0, 0.3179, 0.25], ["In", "4e", 0, 0.6603, 0.25], ["Br", "4e", 0, 0.9115, 0.25], ["Br", "8f", 0.1228, 0.208, 0.1237], ["Br", "8f", 0.1801, 0.4369, 0.4362]]}}, "values": {"formation_energy_eV_per_atom": -1.459, "energy_above_hull_meV_per_atom": 63, "band_gap_eV": 3.51, "gap_is_direct": false, "least_direct_gap_eV": 3.53, "density_g_per_cm3": 3.77, "volume_Å3_per_atom": 33.59, "magnetic_order": "antiferromagnetic", "kind_of_order_is_decided_in_this_method": false, "net_moment_μB_per_formula_unit": 0.0, "dimensions_of_bonding": 3, "is_polar": false, "nearest_neighbours_Å": {"Mn–Br": 2.51, "Ca–Br": 2.79, "In–Br": 3.1}, "neighbours": {"Ca": "6 Br (2 at 2.79, 2 at 2.91 and 2 at 2.92 Å) [CaBr₆ octahedron, angles 82 to 98°]", "Mn": "4 Br (2 at 2.51 and 2 at 2.52 Å) [MnBr₄ tetrahedron, angles 101 to 115°]", "In": "5 Br (1 at 3.10, 2 at 3.23 and 2 at 3.49 Å) [2 more Br at 3.88 Å]", "Br1": "2 Ca at 2.79 Å (130° apart) and 1 In at 3.10 Å", "Br2": "1 Mn at 2.51 Å, 1 Ca at 2.91 Å and 1 In at 3.23 Å", "Br3": "1 Mn at 2.52 Å, 1 Ca at 2.92 Å and 1 In at 3.49 Å"}, "lowest_mixture_of_other_formulas": [{"formula": "CaInBr3", "space_group": "Cmcm", "share_of_atoms": 0.625, "formation_energy_eV_per_atom": -1.678, "structure_is_from": "the Materials Project"}, {"formula": "MnBr2", "space_group": "P-3m1", "share_of_atoms": 0.375, "formation_energy_eV_per_atom": -1.259, "structure_is_from": "the Materials Project"}], "energy_above_that_mixture_meV_per_atom": 63}, "notes_on_the_results": {"notes": ["The lowest orders that were compared lie within 1 meV per magnetic atom of each other, so in this method the crystal would order only below about 10 K, if at all, unless other pairs of spins couple more strongly.", "Through its 6 Br, Ca shares edges with 2 In, and corners with 2 Ca (Ca–Br–Ca 130°), 4 Mn and 2 In. Through its 4 Br, Mn shares an edge with 1 In, and corners with 4 Ca and 2 In. Through its 5 Br, In shares edges with 2 Ca and 1 Mn, and corners with 2 Ca and 2 Mn.", "The formation energy is relative to fcc Ca, Mn's fitted energy, fcc In and solid Br₂.", "The magnetic order is undecided, since the lowest states are too close to rank with confidence.", "The gap depends on the order: in r²SCAN+U+rVV10 and on the same k-points, another state, with a net moment of 5.0 μB per formula unit, has a gap that is 0.06 eV narrower.", "Occupations of the d shells' natural orbitals, out of 1 for each spin, with U = 1.7 eV on Mn: Mn, majority 1.00 × 4, 0.99 and minority 0.08, 0.07, 0.06, 0.04, 0.03.", "The band gap is indirect, from Γ to a point near k = (0.25, 0, −0.29). At their nearest, the two edges' k-points lie 0.21 Å⁻¹ apart. The least direct gap lies at a point near k = (0.2, 0, −0.24). Here k is in the reciprocal axes of the conventional cell."]}, "run_times": {"relaxation_and_ground_state": ["The learned potential PET-OMat, first guess at the structure, which DFT may not use (16 atoms): 7 s on 4 vCPUs (AMD EPYC).", "r²SCAN+U+rVV10 single point, 8 runs (spin-polarised): from 10 s (32 atoms, 8 k-points, light settings) to 25 s (32 atoms, 9 k-points, light settings) on 16 vCPUs, summing to 2.1 min.", "r²SCAN+U+rVV10 single point, 5 runs (16 atoms, spin-polarised, light settings): from 20 s to 27 s (both of those: 16 k-points) on 4 vCPUs (Intel Xeon), summing to 1.9 min.", "r²SCAN+U+rVV10 relaxation, 3 runs (16 atoms, spin-polarised): from 20 s (3×3×3 k-mesh, 6 steps) to 32 s (84 k-points, 2 steps) on 16 vCPUs (Intel Xeon), summing to 79 s.", "r²SCAN+U+rVV10 single point with band energies, 2 runs (16 atoms, 84 k-points, spin-polarised): 36 s (bands at 16 k-points) and 76 s (bands at 52 k-points) on 16 vCPUs (Intel Xeon).", "Together these used 93 vCPU-minutes."]}}